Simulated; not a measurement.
{"title": "CH₃* + H* → CH₄(g), at two bonded surface atoms (Si–CH₃ and C–H) on otherwise H-covered 4H-SiC(11-20)", "sort": "recombinative desorption", "process": "epitaxy on 4H-SiC from the vapour, or its doping, pretreatment or contamination", "equation": "CH₃* + H* → CH₄(g)", "surface": "H-covered 4H-SiC(11-20): the unreconstructed a-plane. Each dangling bond bears H, except at the reacting site. The site is two bonded surface atoms (Si and C), of which the first bears CH₃ and the second H. In the equation, * marks a group on the surface.", "series": [{"series": "recombinative desorption, as the reaction changes (crystal: 4H-SiC; face: (11-20); cover of the other sites: H; site: two bonded surface atoms)", "what_changes": "the reaction", "here": "CH₃* + H* → CH₄(g), at two bonded surface atoms (Si–CH₃ and C–H)"}, {"series": "recombinative desorption, as the face changes (reaction: CH₃* + H* → CH₄(g); crystal: 4H-SiC; cover of the other sites: H)", "what_changes": "the face", "here": "(11-20), at two bonded surface atoms (Si–CH₃ and C–H)"}], "method": {"slab": "The slab has 5 atomic layers, and was built at the bulk's r²SCAN+rVV10 lattice constants. Its lowest layer is held, as is the underside's ending of H. The top's reconstruction and cover were chosen, and weren't tested against others. For this record DFT relaxed all but the 32 held atoms of the slab's 115 (Si₄₀C₄₁H₃₄), in a periodic cell of 10.65 by 10.07 Å at 90° (1.07 nm²) that is 22.5 Å high.", "dft": "Plane-wave PAW DFT in our DFT code, with a cutoff of 510 eV (around which the plane waves fade out), a 2×2 mesh of k-points shifted from Γ by 0.5 and 0.5 of a step, Gaussian smearing of 0.02 eV and a dipole correction. Each gas is one molecule in a box, at the same cutoff. Structures were converged on r²SCAN+rVV10's own forces, to 0.03 eV/Å unless a doubt says otherwise, by our optimiser, in which a learned potential only chooses the next point. Each energy is then a single point with a search for lower electronic states, magnetic ones included. The values in HSE06-D3(BJ), rev-vdW-DF2, RPBE and ωB97M-V are such single points on r²SCAN+rVV10's structures, and not those methods' own minima or saddles. RPBE has no dispersion term, so can put a state that dispersion binds, as it does a large adsorbed molecule, far too high.", "search": "Paths were searched with the potential PET-MAD (PET-MAD-S 1.6, learned from r²SCAN without spin), with D3(BJ) added. From 2 choices of reacting atoms it relaxed 96 poses with the bonds half made, tried to climb from 3 of them to saddles, and drove the bonds from 10 other starts, and found 13 paths, repeats included. One of the lowest paths was then tried in DFT. Each saddle has a negative curvature in DFT, and was followed down on both sides. A lower path, or another reaction altogether, may exist.", "zero_point_terms": "They are harmonic, from the vibrations of 13 atoms at and around the reacting bonds, with all the others held. Each is for r²SCAN+rVV10's own states, and needn't suit a method whose value is between others."}, "known_errors": ["This sort of step missed our check against measurements. Against 6 measured barriers to the desorption of H₂ from Si, Ge and diamond, and of HCl and HBr from Ge, with zero-point terms added and the lowest of our mechanisms for each, r²SCAN+rVV10 was off by 0.33 eV on average (15% of their mean size), and too high in 4. On the same structures the error was 0.34 eV (15%) in HSE06-D3(BJ), 0.43 eV (19%) in rev-vdW-DF2, 0.49 eV (21%) in RPBE. Of 8 differences over 0.3 eV between those cases, r²SCAN+rVV10 had the right sign in 8, and was off by 0.63 eV (39%) on average. Most of the references rest on desorption peaks with an assumed prefactor, and are uncertain by about 15%. The largest misses, on diamond, are each for one mechanism. ", "In 94 random steps of this kind, a second search with two to four times the tries found a path more than 0.1 eV lower, or one with no barrier, in 6, where barriers averaged 1.0 eV. Six slower ones hadn't ended, and neither search can find a mechanism that wasn't among its routes.", "On our structures, mostly of non-metals, VASP's single points repeated 133 of r²SCAN+rVV10's barriers to 0.008 eV on average (1% of their mean size), and 159 reaction energies to 0.012 eV (1%). A finer k-mesh moved such values by under 0.01 eV on average (under 1%), and by 0.17 eV at most.", "Energies are electronic ones, extrapolated to no smearing, with no zero-point, thermal or entropy terms and no spin–orbit coupling. They hold for this slab and coverage, and the slab's size wasn't varied for this case."], "reacting_bonds": {"site_and_mechanism": "the two groups join and leave", "bonds_to_form": ["C112–H111"], "bonds_to_break": ["Si9–C112", "C8–H111"], "pairs_that_the_search_drew_together": ["Si9–H111"]}, "outcome": "One saddle was found on the path.", "values": [{"quantity": "barrier", "definition": "The energy of the saddle less that of the surface before the step.", "eV": {"r²SCAN+rVV10": 3.46, "HSE06-D3(BJ)": 3.49, "rev-vdW-DF2": 3.35, "RPBE": 3.31, "ωB97M-V": 3.69}, "agreement": "The slab's 4 methods with dispersion span 0.34 eV, or 10% of r²SCAN+rVV10's value.", "zero_point_term_to_add_eV": {"r²SCAN+rVV10": -0.15}}, {"quantity": "reverse barrier", "definition": "The energy of the saddle less that of the path's end.", "eV": {"r²SCAN+rVV10": 0.9, "HSE06-D3(BJ)": 0.87, "rev-vdW-DF2": 0.95, "RPBE": 1.2, "ωB97M-V": 1.04}, "agreement": "The slab's 4 methods with dispersion span 0.17 eV, or 19% of r²SCAN+rVV10's value.", "zero_point_term_to_add_eV": {"r²SCAN+rVV10": -0.08}}, {"quantity": "reaction energy", "definition": "The energy of the products apart less that of the surface before the step. It's negative where the step releases energy. The surface after is the lowest of 2 relaxed forms.", "eV": {"r²SCAN+rVV10": 2.75, "HSE06-D3(BJ)": 2.85, "rev-vdW-DF2": 2.57, "RPBE": 1.99, "ωB97M-V": 2.88}, "agreement": "The slab's 4 methods with dispersion agree on the sign, and span 0.31 eV, or 11% of r²SCAN+rVV10's value. RPBE, without dispersion, has the same sign as r²SCAN+rVV10.", "zero_point_term_to_add_eV": {"r²SCAN+rVV10": -0.11}}, {"quantity": "reaction energy before anything leaves", "definition": "The energy of the path's end less that of the surface before the step.", "eV": {"r²SCAN+rVV10": 2.56, "HSE06-D3(BJ)": 2.62, "rev-vdW-DF2": 2.4, "RPBE": 2.12, "ωB97M-V": 2.65}, "agreement": "The slab's 4 methods with dispersion agree on the sign, and span 0.25 eV, or 10% of r²SCAN+rVV10's value. RPBE, without dispersion, has the same sign as r²SCAN+rVV10.", "zero_point_term_to_add_eV": {"r²SCAN+rVV10": -0.07}}, {"quantity": "desorption energy of what leaves", "definition": "The energy of the products apart less that of the path's end. It includes the surface's relaxation afterwards, and no barrier to it was searched for.", "eV": {"r²SCAN+rVV10": 0.19, "HSE06-D3(BJ)": 0.23, "rev-vdW-DF2": 0.17, "RPBE": -0.12, "ωB97M-V": 0.23}, "agreement": "The slab's 4 methods with dispersion agree on the sign, and span 0.06 eV, or 32% of r²SCAN+rVV10's value. RPBE, without dispersion, has the opposite sign to r²SCAN+rVV10.", "zero_point_term_to_add_eV": {"r²SCAN+rVV10": -0.04}}], "rate_constants": {"about": "log₁₀ of rates in s⁻¹ over one saddle at one site, by harmonic transition-state theory. Each takes its method's energies, and r²SCAN+rVV10's quantum vibrations of the atoms that the zero-point terms cover, with those under 50 cm⁻¹ raised to that. The spread is that of the methods with dispersion. It isn't the whole error, since tunnelling, other paths, anharmonic motion and the other atoms' entropy are left out. None is given where a barrier is too low for the theory, or from a molecule that the method binds by under 3kT. They haven't been checked against measurements, and aren't rates of growth or etching.", "tables": [{"of": "From the surface before the step over the saddle.", "rates": [{"celsius": 1100, "log10_per_second": {"r²SCAN+rVV10": 1.3, "HSE06-D3(BJ)": 1.2, "rev-vdW-DF2": 1.7, "RPBE": 1.9, "ωB97M-V": 0.5}, "spread_in_decades": 1.2}, {"celsius": 1350, "log10_per_second": {"r²SCAN+rVV10": 3.3, "HSE06-D3(BJ)": 3.2, "rev-vdW-DF2": 3.6, "RPBE": 3.7, "ωB97M-V": 2.6}, "spread_in_decades": 1.0}, {"celsius": 1600, "log10_per_second": {"r²SCAN+rVV10": 4.7, "HSE06-D3(BJ)": 4.6, "rev-vdW-DF2": 5.0, "RPBE": 5.1, "ωB97M-V": 4.1}, "spread_in_decades": 0.9}]}]}, "states": {"about": "All of these are r²SCAN+rVV10's, unless a key names another method. An atom's number is its place in the cell, and a bonded neighbour is any atom within about 1.3 times the sum of the covalent radii, which at a saddle can be a mere contact. Energies count from the surface before the step, with any arriving gas far away. An imaginary wavenumber is from DFT's curvature along a direction that the optimiser's model gave, so its size is a lower limit. Stiff vibrations are the harmonic ones above 1300 cm⁻¹, of the atoms around the reacting bonds alone. A slab's gap and edges are those of the whole thin slab at its k-points, surface states and underside included, so they aren't the material's own. Those points omit Γ, so they can overstate even the slab's gap, and serve only to compare states. Where a molecule has no bound empty level, its LUMO is a state of its box. The dipole is the whole cell's, and is positive where its positive end is on top.", "in_order": [{"state": "the surface before the step", "is": "a minimum", "energy_eV": 0.0, "lengths_Å": {"C112–H111": 3.04, "Si9–C112": 1.88, "C8–H111": 1.1, "Si9–H111": 2.44}, "stiff_vibrations_per_cm": [1447, 1458, 2143, 3016, 3018, 3031, 3094, 3134], "bonded_neighbours_Å": {"C8": "H111 1.10, Si6 1.86, Si26 1.87, Si9 1.87", "Si9": "C8 1.87, C11 1.87, C112 1.88, C23 1.90", "H111": "C8 1.10", "C112": "H113 1.09, H115 1.09, H114 1.10, Si9 1.88"}, "bader_charges_e": {"C8": -2.21, "Si9": 2.91, "H111": 0.03, "C112": -0.73}, "gap_eV": {"r²SCAN+rVV10": 3.95, "HSE06-D3(BJ)": 4.54}, "band_edges_from_the_vacuum_eV": {"r²SCAN+rVV10": {"highest_filled": -5.49, "lowest_empty": -1.54}, "HSE06-D3(BJ)": {"highest_filled": -5.89, "lowest_empty": -1.35}}, "dipole_e_Å": 0.06}, {"state": "the path's start", "is": "a minimum", "energy_eV": 0.0, "lengths_Å": {"C112–H111": 3.05, "Si9–C112": 1.88, "C8–H111": 1.1, "Si9–H111": 2.44}}, {"state": "the saddle", "is": "a saddle", "energy_eV": 3.46, "lengths_Å": {"C112–H111": 1.32, "Si9–C112": 2.14, "C8–H111": 1.64, "Si9–H111": 1.71}, "angles_deg": {"Si9–C112–H111": 53, "C8–H111–C112": 149}, "imaginary_wavenumber_per_cm": 1246, "stiff_vibrations_per_cm": [1438, 1461, 1706, 2106, 2997, 3051, 3078, 3154], "bonded_neighbours_Å": {"C8": "Si9 1.78, Si6 1.82, Si26 1.83", "Si9": "H111 1.71, C8 1.78, C11 1.85, C23 1.85, C112 2.14", "H111": "C112 1.32, Si9 1.71", "C112": "H114 1.09, H113 1.09, H115 1.10, H111 1.32, Si9 2.14"}, "bader_charges_e": {"C8": -2.71, "Si9": 2.89, "H111": 0.22, "C112": -0.54}, "gap_eV": {"r²SCAN+rVV10": 3.17, "HSE06-D3(BJ)": 3.76}, "dipole_e_Å": 0.16}, {"state": "the path's end", "is": "a minimum", "energy_eV": 2.56, "lengths_Å": {"C112–H111": 1.09, "Si9–C112": 3.3, "C8–H111": 3.0, "Si9–H111": 2.97}, "bonded_neighbours_Å": {"C8": "Si9 1.73, Si6 1.82, Si26 1.84", "Si9": "C8 1.73, C11 1.83, C23 1.83", "H111": "C112 1.09", "C112": "H114 1.09, H111 1.09, H113 1.09, H115 1.09"}, "bader_charges_e": {"C8": -2.77, "Si9": 2.74, "H111": 0.03, "C112": -0.01}, "gap_eV": {"r²SCAN+rVV10": 2.16, "HSE06-D3(BJ)": 2.82}, "dipole_e_Å": 0.02}, {"state": "the surface after the step", "is": "a minimum", "stiff_vibrations_per_cm": [2136, 3045], "bonded_neighbours_Å": {"C8": "Si9 1.73, Si6 1.82, Si26 1.84", "Si9": "C8 1.73, C11 1.83, C23 1.83"}, "bader_charges_e": {"C8": -2.76, "Si9": 2.71}, "gap_eV": {"r²SCAN+rVV10": 2.04, "HSE06-D3(BJ)": 2.71}, "band_edges_from_the_vacuum_eV": {"r²SCAN+rVV10": {"highest_filled": -5.06, "lowest_empty": -3.02}, "HSE06-D3(BJ)": {"highest_filled": -5.43, "lowest_empty": -2.73}}, "dipole_e_Å": -0.06}, {"state": "the leaving gas", "is": "a molecule of CH₄", "lengths_Å": {"C112–H111": 1.09}, "bonded_neighbours_Å": {"H111": "C112 1.09", "C112": "H113 1.09, H111 1.09, H115 1.09, H114 1.09"}, "bader_charges_e": {"H111": 0.0, "C112": 0.02}, "homo_lumo_gap_eV": {"r²SCAN+rVV10": 9.74, "HSE06-D3(BJ)": 10.18}}]}, "structures": {"about": "Positions in Å of the reacting groups and the atoms that hold them, with the vacuum along +z. The slab is periodic in its plane, so two bonded atoms may be printed a cell apart. The minima and saddles are r²SCAN+rVV10's.", "the path's start": "Si6 6.22 2.53 13.33; C8 6.20 4.39 13.31; Si9 4.46 5.06 13.39; C11 4.47 6.94 13.30; C23 3.55 4.41 11.85; Si26 7.11 5.04 11.81; H111 6.73 4.73 14.21; C112 3.82 4.70 15.12; H113 3.74 3.65 15.40; H114 4.58 5.14 15.78; H115 2.88 5.20 15.35", "the saddle": "Si6 6.23 2.58 13.33; C8 6.22 4.40 13.31; Si9 4.57 5.08 13.20; C11 4.46 6.92 13.30; C23 3.52 4.40 11.84; Si26 7.12 5.03 11.85; H111 5.32 4.62 14.67; C112 4.14 4.67 15.26; H113 4.31 3.74 15.80; H114 4.21 5.54 15.90; H115 3.10 4.61 14.90", "the path's end": "Si6 6.22 2.57 13.34; C8 6.21 4.39 13.32; Si9 4.66 5.11 13.07; C11 4.46 6.91 13.30; C23 3.52 4.39 11.83; Si26 7.11 5.03 11.86; H111 4.89 4.67 16.00; C112 3.83 4.64 16.23; H113 3.65 3.87 16.99; H114 3.49 5.60 16.60; H115 3.25 4.38 15.34"}, "run_times": ["relaxations with the learned potential PET-MAD and D3(BJ) (115 atoms): 71 s on 8 vCPUs (AMD EPYC).", "search for the step's paths with the learned potential PET-MAD and D3(BJ) (115 atoms): 620 s on 16 vCPUs (AMD EPYC).", "r²SCAN+rVV10 relaxation in our DFT code, with the learned potential PET-MAD choosing the steps, 4 runs (110 to 115 atoms): 37 to 161 s each on 16 vCPUs (AMD EPYC, Intel Xeon, Intel Xeon 6975P-C).", "r²SCAN+rVV10 single point in our DFT code, with a search for lower electronic states, 8 runs (110 to 115 atoms): 67 to 300 s each on 16 vCPUs (AMD EPYC, AMD EPYC 9755, Intel Xeon).", "r²SCAN+rVV10 search for saddles and their ends in our DFT code, with the learned potential PET-MAD choosing the steps (115 atoms): 557 s on 16 vCPUs (AMD EPYC).", "r²SCAN+rVV10 relaxation of a molecule in our DFT code, with the learned potential PET-MAD choosing the steps (5 atoms): 27 s on 8 vCPUs (Intel Xeon).", "r²SCAN+rVV10 single point of a molecule in our DFT code, with a search for lower electronic states (5 atoms): 36 s on 8 vCPUs (Intel Xeon).", "rev-vdW-DF2 single point of a molecule in our DFT code, with a search for lower electronic states (5 atoms): 21 s on 8 vCPUs (Intel Xeon).", "RPBE single point of a molecule in our DFT code, with a search for lower electronic states (5 atoms): 17 s on 8 vCPUs (Intel Xeon).", "HSE06-D3(BJ) single point of a molecule in our DFT code, with a search for lower electronic states (5 atoms): 17 s on 8 vCPUs (Intel Xeon).", "ωB97M-V single point of a molecule in our DFT code, with a search for lower electronic states (5 atoms): 68 s on 8 vCPUs (Intel Xeon).", "rev-vdW-DF2 single point in our DFT code, with a search for lower electronic states (115 atoms): 70 s on 16 vCPUs (Intel Xeon).", "RPBE single point in our DFT code, with a search for lower electronic states (115 atoms): 84 s on 16 vCPUs (Intel Xeon).", "HSE06-D3(BJ) single point in our DFT code, with a search for lower electronic states (115 atoms): 239 s on 16 vCPUs (AMD EPYC).", "ωB97M-V single point in our DFT code, with a search for lower electronic states (115 atoms): 878 s on 16 vCPUs (AMD EPYC).", "rev-vdW-DF2 single points on 3 structures in our DFT code, with a search for lower electronic states (115 atoms): 231 s on 16 vCPUs (Intel Xeon).", "RPBE single points on 3 structures in our DFT code, with a search for lower electronic states (115 atoms): 102 s on 16 vCPUs (AMD EPYC).", "HSE06-D3(BJ) single points on 3 structures in our DFT code, with a search for lower electronic states (115 atoms): 3,168 s on 16 vCPUs (Intel Xeon).", "ωB97M-V single points on 3 structures in our DFT code, with a search for lower electronic states (115 atoms): 3,740 s on 16 vCPUs (AMD EPYC).", "r²SCAN+rVV10 force constants by finite differences in our DFT code, 4 runs (110 to 115 atoms): 299 to 777 s each on 16 vCPUs (AMD EPYC, Intel Xeon).", "r²SCAN+rVV10 force constants by finite differences in our DFT code (5 atoms): 164 s on 8 vCPUs (Intel Xeon)."]}